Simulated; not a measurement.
{"formula": "NiCu", "space_group": "R-3m", "property": "a calculation that gave no result", "of": {"calculation": "small strains"}, "method": {"name": "small strains, for the crystal as relaxed in r²SCAN", "program": "The DFT code for the ground state"}, "notes": ["The remaining notes are on the crystal's structure and ground state.", "r²SCAN can give a metal moments that are too large, or that the real one lacks, and can choose the wrong order."], "caution": "The crystal's structure or ground state is in some doubt; see the notes after the results.", "structure": {"cell": {"a": 2.488, "c": 24.491}, "sites": [["Ni", "6c", 0, 0, 0.1265], ["Cu", "6c", 0, 0, 0.376]], "relaxed_in": "r²SCAN", "starting_structure": "a calculated one from the Alexandria database"}, "ground_state": {"method": "r²SCAN", "program": "dft", "energy_above_hull_meV_per_atom": 30, "magnetic_order": "antiferromagnetic", "kind_of_order_is_decided_in_this_method": false}, "notes_on_the_results": {"notes": ["A strained cell's electrons did not reach self-consistency.", "The remaining notes are on the crystal's structure and ground state.", "The magnetic order is undecided, since the lowest states are too close to rank with confidence."]}, "run_times": {"this_calculation": ["r²SCAN relaxation in a fixed cell for the elastic constants, 2 runs (8 atoms, 19×19×19 k-mesh, spin-polarised): 7.9 min (3 steps) and 12 min (4 steps) on 16 vCPUs (AMD EPYC).", "r²SCAN relaxation in a fixed cell for the elastic constants, with its SCF unconverged, 4 runs (8 atoms, 19×19×19 k-mesh, spin-polarised, 2 steps): 34 to 67 min each on 16 vCPUs (AMD EPYC), summing to 3.3 h.", "Together these used 58 vCPU-hours."]}}